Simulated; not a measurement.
{"material": "amorphous SiO₂/largely crystalline HfO₂ with an oxide layer of 75% B and 25% Pm", "family": "dipole layers between amorphous silica and largely crystalline hafnia", "design": {"dopant": "B", "codopant": "Pm", "share": 25}, "added_cations_1e14_per_cm2": {"B": 5.44, "Pm": 1.81}, "method": "Learned potentials made this structure. NEP89 quenched the two films, and PET-MAD relaxed them, and then, with every mass set to 25 u, melted the middle of the stack at 5000 K, held it at 3200 K for 4.5 ps, cooled it to 1400 K in 9 ps and then to 100 K, and relaxed it. r²SCAN in our DFT code at 500 eV (PAW, Γ point, dipole correction) then relaxed it for up to 12 steps, towards 0.12 eV/Å. Atoms tagged 0 stayed where the potentials put them, and those tagged 2 moved as one body. The undoped stacks' and crystalline oxides' values were calculated beforehand in our DFT code, with the same PAW files. A threshold shift is the vacuum step of a blank, which is the same stack with a layer of HfO₂, less this stack's. The learned potential is poor for open 4f shells, so it melted La in place of Pm, and only the DFT relaxation tells the two apart. There Pm is trivalent, with its 4f electrons held in the core, so their levels are left out of the gap.", "check_against_measurements": "This method missed its check: for six elements, differences between mean shifts were 0.32 V off, where 0.25 was allowed and predicting no change gives 0.44. That supports a large change's direction, and not its size. The other quantities are unchecked. No measured shift was compared for B. No measured shift was compared for Pm.", "limits": "There is no silicon channel, gate metal or fixed charge, and the layer was put at the interface by hand. The potentials have no explicit long-range electrostatics. PET-MAD's energies favour large dipoles more than r²SCAN's do, so it probably exaggerates differences between layers. The slab's free faces can set its gap. The melt's height is fixed by an assumed volume for each oxide, which the added thickness mostly repeats.", "note": "This is one small glass. Its step scatters from glass to glass by 0.6 to 1.2 V, depending on the layer, so only the mean of many is a prediction. A state's shares are as our DFT code divides it among the atoms, and another division would give other shares.", "caution": "Some of these results are doubtful; see the notes after them.", "zero_of_the_shifts": "The blank only adds HfO₂ to HfO₂, which should shift nothing, yet its vacuum step lies 0.26 ± 0.05 V from that of the stack with no layer, for an unknown cause. So the zero of these shifts is unsure by about that much, and those from the blank were mostly more negative than the measured ones.", "threshold_shift_of_all_cells_V": {"mean": -0.311, "standard_error": 0.077, "cells": 128, "mean_from_the_stack_with_no_layer": -0.047}, "r2SCAN": {"vacuum_step_hafnia_less_silica_eV": -2.436, "slab_gap_eV": 3.561, "highest_filled_state_shares": {"O": 0.94, "Si": 0.0, "Hf": 0.01, "B": 0.02, "Pm": 0.03}, "lowest_empty_state_shares": {"O": 0.4, "Si": 0.0, "Hf": 0.59, "B": 0.0, "Pm": 0.0}, "threshold_shift_V": 1.147, "largest_force_left_eV_per_angstrom": 0.113, "dopants": {"B": {"effective_coordination_number": 2.91, "oxygen_bond_angstrom": 1.371, "share_of_its_oxygens_on_Si": 0.06, "share_of_its_oxygens_on_Hf": 0.71}, "Pm": {"effective_coordination_number": 4.66, "oxygen_bond_angstrom": 2.323, "share_of_its_oxygens_on_Si": 0.11, "share_of_its_oxygens_on_Hf": 0.56}}, "Si_O_Si_bridges": 47, "oxygens_on_one_Si": 2, "O_O_bonds": 0}, "structure_from_the_learned_potentials": {"cell_angstrom": [10.5, 10.5, 29.0], "elements": "O O O Si O Si Si Si Si O O O Si O O Si O O Si O Si O O Si O Si O Si O Si O O O O O Si O O Si O Si O O O O O O Si O O O O O O O Si O Si Si Si Si O Si O O O O O Si O O O O Hf O Hf Hf O O O O O O O O O Hf Hf O O O Hf O Hf O O O O Hf O Hf O O O Hf O Hf Hf O O O O Hf Hf Hf O Hf Hf O Hf O O O Hf Hf Hf O O O Hf O Hf O O O O O O O O Hf O O O O B B O O B O O O O B Pm B B O O Pm O O O", "tags": "10100111100101111100001100001000111111010101001000010001111010110101010022122122122221112121112222212211211121221221111211112212122111212111122211111111111111111111", "positions_angstrom": [[2.824, 5.236, 10.322], [8.64, 5.703, 7.624], [2.235, 9.797, 9.226], [5.654, 4.928, 6.815], [6.681, 10.021, 8.924], [5.963, 0.939, 9.195], [10.38, 3.504, 11.452], [2.706, 6.365, 11.516], [1.627, 4.822, 9.317], [6.353, 4.644, 8.261], [8.553, 8.902, 7.506], [9.304, 2.414, 10.914], [1.719, 0.686, 8.605], [8.071, 0.667, 12.15], [7.619, 6.264, 12.036], [9.248, 10.167, 11.558], [4.627, 0.73, 10.097], [0.26, 0.103, 12.006], [2.967, 1.622, 6.036], [2.766, 3.223, 5.725], [8.082, 9.222, 9.004], [2.188, 3.916, 8.094], [7.923, 7.813, 9.821], [1.317, 1.278, 11.551], [8.873, 7.211, 5.477], [7.969, 4.474, 8.471], [9.904, 9.843, 5.465], [2.728, 4.519, 6.679], [9.603, 4.646, 12.282], [0.227, 0.651, 6.006], [0.451, 7.987, 6.847], [4.494, 1.259, 5.543], [7.27, 3.49, 12.062], [9.123, 10.095, 9.924], [8.264, 4.732, 10.01], [2.878, 8.348, 9.429], [1.33, 1.508, 9.937], [6.355, 8.449, 11.773], [8.563, 2.838, 6.083], [2.807, 1.076, 12.05], [8.208, 5.837, 6.054], [6.93, 1.906, 10.032], [2.876, 1.287, 7.63], [5.371, 1.462, 12.457], [8.455, 3.114, 7.697], [5.592, 3.574, 5.949], [1.878, 5.884, 12.765], [9.53, 8.482, 6.293], [0.432, 0.506, 7.622], [6.58, 5.996, 6.006], [1.726, 0.815, 5.344], [2.098, 7.664, 10.689], [4.114, 5.325, 6.94], [0.811, 6.047, 8.633], [7.326, 1.817, 5.668], [7.757, 7.757, 11.443], [4.157, 9.522, 12.152], [4.266, 0.558, 11.681], [4.81, 8.232, 11.439], [1.43, 6.865, 7.381], [7.78, 2.089, 11.376], [1.761, 5.754, 6.23], [8.118, 4.804, 11.627], [0.498, 4.071, 10.114], [8.563, 4.352, 5.398], [4.216, 6.834, 11.978], [5.712, 1.647, 7.782], [4.452, 8.339, 9.843], [5.797, 2.002, 6.211], [8.926, 8.668, 12.124], [2.737, 7.598, 8.011], [9.898, 2.016, 5.702], [8.209, 3.027, 21.842], [9.683, 10.026, 23.227], [0.246, 7.494, 15.072], [9.684, 3.026, 23.227], [1.845, 8.276, 22.124], [8.895, 8.131, 16.303], [0.478, 4.774, 23.595], [2.958, 6.526, 21.839], [4.75, 1.842, 17.535], [5.679, 6.528, 21.646], [8.537, 1.278, 23.656], [3.286, 4.776, 23.654], [8.207, 6.53, 21.843], [7.221, 6.476, 18.058], [5.519, 2.867, 19.498], [8.063, 8.403, 18.091], [0.478, 8.277, 23.598], [7.716, 3.692, 15.772], [5.678, 10.027, 21.646], [5.41, 10.016, 19.595], [3.75, 3.741, 19.171], [0.33, 6.542, 19.484], [0.432, 3.026, 21.639], [5.726, 1.276, 23.602], [2.96, 3.027, 21.839], [8.538, 8.279, 23.656], [4.432, 3.025, 23.229], [1.555, 9.934, 18.13], [7.096, 1.278, 22.131], [3.285, 1.277, 23.652], [3.943, 6.654, 15.453], [1.962, 1.242, 16.267], [7.097, 4.778, 22.129], [6.891, 8.306, 19.958], [5.362, 0.187, 16.413], [0.142, 10.088, 19.548], [0.429, 10.025, 21.64], [9.498, 2.812, 17.689], [0.43, 6.527, 21.64], [8.539, 4.779, 23.655], [8.102, 1.364, 18.218], [7.094, 8.278, 22.132], [1.848, 4.775, 22.124], [1.551, 1.292, 19.952], [2.82, 8.184, 18.332], [2.937, 1.24, 18.338], [9.582, 8.164, 19.401], [4.429, 10.026, 23.23], [4.413, 8.238, 19.646], [6.856, 1.182, 19.928], [1.818, 4.909, 19.87], [5.724, 6.57, 19.519], [1.846, 1.277, 22.123], [9.683, 6.527, 23.227], [1.609, 8.266, 20.035], [5.727, 4.776, 23.6], [4.047, 9.988, 17.959], [4.43, 6.525, 23.23], [5.682, 3.026, 21.645], [8.38, 4.57, 17.411], [6.753, 10.01, 17.945], [9.386, 10.203, 17.85], [3.285, 8.276, 23.652], [2.737, 8.54, 16.191], [0.478, 1.278, 23.595], [6.341, 4.765, 20.07], [3.733, 6.067, 18.827], [9.55, 1.361, 19.758], [0.224, 3.0, 19.348], [2.957, 10.027, 21.84], [8.206, 10.028, 21.843], [5.726, 8.276, 23.605], [1.621, 2.862, 17.864], [7.106, 2.536, 15.44], [3.102, 4.91, 19.243], [1.312, 6.89, 17.845], [1.502, 3.538, 15.556], [1.638, 2.586, 16.434], [0.926, 2.658, 12.316], [7.072, 3.169, 18.273], [9.714, 4.869, 19.178], [4.256, 1.162, 19.955], [9.696, 7.096, 15.846], [0.7, 9.692, 15.932], [5.488, 1.563, 13.824], [4.007, 7.947, 15.751], [4.779, 0.76, 14.639], [7.217, 1.348, 16.205], [1.858, 5.733, 15.005], [6.362, 2.493, 14.3], [5.116, 8.738, 15.89], [9.527, 5.822, 16.309]]}, "structure_after_r2SCAN": {"cell_angstrom": [10.5, 10.5, 29.0], "elements": "O O O Si O Si Si Si Si O O O Si O O Si O O Si O Si O O Si O Si O Si O Si O O O O O Si O O Si O Si O O O O O O Si O O O O O O O Si O Si Si Si Si O Si O O O O O Si O O O O Hf O Hf Hf O O O O O O O O O Hf Hf O O O Hf O Hf O O O O Hf O Hf O O O Hf O Hf Hf O O O O Hf Hf Hf O Hf Hf O Hf O O O Hf Hf Hf O O O Hf O Hf O O O O O O O O Hf O O O O B B O O B O O O O B Pm B B O O Pm O O O", "tags": "10100111100101111100001100001000111111010101001000010001111010110101010022122122122221112121112222212211211121221221111211112212122111212111122211111111111111111111", "positions_angstrom": [[2.838, 5.223, 10.308], [8.64, 5.703, 7.624], [2.22, 9.792, 9.241], [5.654, 4.928, 6.815], [6.681, 10.021, 8.924], [5.956, 0.935, 9.196], [10.382, 3.491, 11.438], [2.728, 6.334, 11.51], [1.629, 4.821, 9.311], [6.353, 4.644, 8.261], [8.553, 8.902, 7.506], [9.308, 2.404, 10.897], [1.719, 0.686, 8.605], [8.085, 0.657, 12.144], [7.63, 6.256, 12.038], [9.254, 10.157, 11.534], [4.63, 0.712, 10.118], [0.261, 0.091, 11.959], [2.967, 1.622, 6.036], [2.766, 3.223, 5.725], [8.082, 9.222, 9.004], [2.188, 3.916, 8.094], [7.923, 7.812, 9.82], [1.321, 1.264, 11.538], [8.873, 7.211, 5.477], [7.969, 4.474, 8.471], [9.904, 9.843, 5.465], [2.728, 4.519, 6.679], [9.601, 4.622, 12.281], [0.227, 0.651, 6.006], [0.451, 7.987, 6.847], [4.494, 1.259, 5.543], [7.281, 3.468, 12.085], [9.127, 10.096, 9.908], [8.253, 4.713, 10.017], [2.871, 8.342, 9.433], [1.352, 1.525, 9.933], [6.357, 8.436, 11.773], [8.563, 2.838, 6.083], [2.796, 1.041, 12.07], [8.208, 5.837, 6.054], [6.917, 1.897, 10.048], [2.876, 1.287, 7.63], [5.345, 1.373, 12.527], [8.455, 3.114, 7.697], [5.592, 3.574, 5.949], [1.904, 5.813, 12.755], [9.53, 8.482, 6.293], [0.432, 0.506, 7.622], [6.58, 5.996, 6.006], [1.726, 0.815, 5.344], [2.11, 7.644, 10.704], [4.114, 5.325, 6.94], [0.811, 6.047, 8.633], [7.326, 1.817, 5.668], [7.757, 7.745, 11.435], [4.141, 9.48, 12.161], [4.25, 0.515, 11.688], [4.813, 8.209, 11.432], [1.43, 6.865, 7.381], [7.791, 2.08, 11.371], [1.761, 5.754, 6.23], [8.114, 4.79, 11.629], [0.503, 4.077, 10.118], [8.563, 4.352, 5.398], [4.236, 6.801, 11.966], [5.712, 1.647, 7.782], [4.448, 8.335, 9.842], [5.797, 2.002, 6.211], [8.928, 8.662, 12.113], [2.737, 7.598, 8.011], [9.898, 2.016, 5.702], [8.076, 2.847, 21.958], [9.55, 9.846, 23.342], [0.25, 7.256, 15.202], [9.552, 2.846, 23.342], [1.713, 8.095, 22.239], [8.97, 7.953, 16.495], [0.346, 4.594, 23.71], [2.826, 6.346, 21.955], [4.639, 1.675, 17.677], [5.547, 6.348, 21.761], [8.405, 1.097, 23.771], [3.154, 4.596, 23.769], [8.074, 6.349, 21.959], [7.124, 6.32, 18.165], [5.393, 2.692, 19.598], [7.966, 8.246, 18.199], [0.345, 8.096, 23.713], [7.613, 3.556, 15.914], [5.546, 9.846, 21.761], [5.3, 9.856, 19.692], [3.622, 3.562, 19.293], [0.216, 6.383, 19.599], [0.299, 2.845, 21.754], [5.594, 1.095, 23.718], [2.828, 2.846, 21.954], [8.405, 8.098, 23.771], [4.3, 2.845, 23.345], [1.442, 9.748, 18.292], [6.963, 1.097, 22.246], [3.153, 1.097, 23.768], [3.731, 6.537, 15.5], [1.775, 1.048, 16.373], [6.965, 4.597, 22.245], [6.788, 8.135, 20.07], [5.241, 0.041, 16.493], [0.009, 9.929, 19.674], [0.297, 9.845, 21.756], [9.388, 2.652, 17.802], [0.297, 6.346, 21.756], [8.406, 4.598, 23.77], [7.988, 1.217, 18.316], [6.961, 8.097, 22.248], [1.715, 4.594, 22.239], [1.43, 1.124, 20.074], [2.718, 8.002, 18.45], [2.801, 1.065, 18.465], [9.469, 8.011, 19.523], [4.297, 9.845, 23.346], [4.319, 8.068, 19.749], [6.734, 0.999, 20.03], [1.702, 4.747, 19.982], [5.618, 6.398, 19.63], [1.714, 1.096, 22.238], [9.55, 6.346, 23.342], [1.513, 8.073, 20.16], [5.594, 4.595, 23.715], [3.932, 9.833, 18.069], [4.298, 6.344, 23.345], [5.549, 2.845, 21.76], [8.277, 4.427, 17.532], [6.639, 9.829, 18.021], [9.279, 10.046, 17.966], [3.152, 8.096, 23.767], [2.615, 8.43, 16.352], [0.345, 1.097, 23.71], [6.22, 4.596, 20.185], [3.624, 5.892, 18.952], [9.428, 1.202, 19.872], [0.109, 2.839, 19.448], [2.825, 9.846, 21.955], [8.074, 9.847, 21.958], [5.593, 8.096, 23.72], [1.499, 2.683, 17.965], [7.033, 2.402, 15.535], [2.983, 4.736, 19.36], [1.194, 6.738, 17.97], [1.543, 3.413, 15.663], [1.552, 2.418, 16.513], [0.921, 2.642, 12.31], [6.971, 3.01, 18.41], [9.603, 4.703, 19.314], [4.129, 0.982, 20.081], [9.714, 6.881, 15.997], [0.592, 9.426, 16.158], [5.463, 1.476, 13.885], [3.833, 7.823, 15.832], [4.729, 0.723, 14.74], [7.099, 1.217, 16.313], [1.795, 5.541, 14.922], [6.379, 2.374, 14.347], [4.952, 8.611, 15.942], [9.466, 5.618, 16.437]]}, "notes_on_the_results": {"known_limit": "Where our DFT code holds a lanthanide's 4f shell in the core, it uses pslibrary's PAW files with an added f projector. That projector was set by agreement with VASP, so a repeat in VASP isn't wholly independent. "}, "run_times": ["melt and quench of 2 cells with the learned potential PET-MAD, 64 runs (164 atoms): 3,337 to 7,454 s each on 4 vCPUs (AMD EPYC).", "r²SCAN relaxation in our DFT code, 128 runs (164 atoms): 127 to 736 s each on 16 vCPUs (AMD EPYC, Intel Xeon).", "HSE06 single point in our DFT code, 4 runs (164 atoms): 388 to 731 s each on 16 vCPUs (AMD EPYC, Intel Xeon)."]}